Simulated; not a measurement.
{"formula": "C2H7N", "space_group": "P2_1/c", "property": "Bader charges", "method": {"name": "r²SCAN+rVV10, with Bader's analysis of the density", "program": "our DFT code", "known_error": "In our tests on over 100 crystals, our DFT code's and VASP's mean charges of an element differed by 0.01 e in the median, and by about 0.3 e at most, in perchlorates, where our DFT code's match a calculation with all the electrons."}, "notes": ["Sites are numbered by element in the order of the structure's list, and are given only where an element's atoms differ by 0.05 e or more.", "A Bader charge is not an oxidation state: in a salt it's usually smaller, and in an alloy it also counts how the atoms share the space.", "Our own script averages the atoms' charges, and gives any maximum of the density on a bond between two like atoms of a non-metal or metalloid to those atoms.", "The remaining notes are on the crystal's structure and ground state.", "In a crystal of molecules, the gap in r²SCAN+rVV10 was typically 35 to 45% narrower than by G₀W₀ in our tests."], "values": {"mean_charges_e": {"C": 0.17, "H": 0.11, "N": -1.14}, "charges_of_unlike_sites_e": {"C1": -0.04, "C2": 0.38, "H1": 0.0, "H2": -0.01, "H3": 0.01, "H4": 0.0, "H5": 0.01, "H6": 0.37, "H7": 0.41}, "mean_basin_volumes_Å3": {"C": 8.7, "H": 5.6, "N": 14.6}}, "structure": {"cell": {"a": 8.744, "b": 5.023, "c": 7.135, "beta": 114.27}, "sites": [["C", "4e", 0.1958, 0.1213, 0.2832], ["C", "4e", 0.2357, 0.6225, 0.6843], ["H", "4e", 0.0676, 0.1911, 0.1946], ["H", "4e", 0.1477, 0.7165, 0.1727], ["H", "4e", 0.2096, 0.0758, 0.4391], ["H", "4e", 0.2166, 0.5745, 0.5266], ["H", "4e", 0.2814, 0.2157, 0.7922], ["H", "4e", 0.4304, 0.7558, 0.9418], ["H", "4e", 0.4879, 0.5746, 0.7927], ["N", "4e", 0.4073, 0.7233, 0.7917]], "relaxed_in": "r²SCAN+rVV10", "starting_structure": "a measured one from the Crystallography Open Database"}, "ground_state": {"method": "r²SCAN+rVV10", "program": "our DFT code", "energy_above_hull_meV_per_atom": 60, "magnetic_order": "none"}, "notes_on_the_results": {"notes": ["The remaining notes are on the crystal's structure and ground state.", "Its volume ends 11% smaller than in the measured structure from which it began. The calculation leaves out thermal and zero-point expansion."]}, "run_times": {"this_property": ["Our DFT code, r²SCAN+rVV10 single point with Bader charges (40 atoms, 150 k-points): 12 s on 16 vCPUs (AMD EPYC)."]}}